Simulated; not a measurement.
{"formula": "K2PuS3", "space_group": "C2/m", "property": "relaxed structure and formation energy", "method": {"name": "r²SCAN+rVV10", "program": "dft", "known_error": "On compounds of Pa to Cm in our tests, with or without rVV10, it missed over 50 measured formation enthalpies by 0.07 to 0.08 eV per atom and 147 volumes by 2.2% on average."}, "notes": ["A learned potential took the relaxation's first steps, and DFT finished it. No distortion of lower symmetry was looked for, except any that an order of spins or orbitals brings, so the crystal may be unstable against one.", "The values with spin–orbit coupling rest on a further run, with no atom moved and the spins started along c. All the others leave it out. With Pa to Cm we haven't tested the coupling's effect on the formation energy against measurement, and it can differ much between functionals and between programs.", "The hull is built from a list of measured and predicted phases of these elements, in the same method. Most of those were relaxed by a learned potential and then loosely by DFT, which in a few left the potential's cell as it was.", "In our tests the cohesive energies of Th to Cm missed by up to 1 eV per atom.", "The density takes Pu's mass number as 244.", "A label such as K1 counts that element's sites, in the structure's order.", "The formation energy is relative to bcc K, distorted δ-Pu (not its usual form, antiferromagnetic in r²SCAN+rVV10, unlike the real metal) and orthorhombic S₈.", "Our list of phases has no other structure of this formula, so none was compared.", "A partly filled 5f shell has several states in r²SCAN, and a calculation can end in one that is up to 0.1 eV per atom above the lowest, with another gap and another ranking of the magnetic orders.", "The moments on plutonium are the spins alone, without the orbital moment, which opposes the spin and is usually as large or larger. The real moments on plutonium, and their order, may be quite different, or they may vanish. With five 5f electrons plutonium's real moment is about 1 μB at most, and with six it is zero, so a larger spin here doesn't mean a larger real moment.", "Plutonium has no stable isotope, so this crystal is radioactive.", "With spin–orbit coupling a gap in r²SCAN+rVV10 is usually too narrow, so it needn't be nearer the real one than the gap without.", "r²SCAN+rVV10 can choose the wrong magnetic order, or give one to a crystal that really has none."], "caution": "Some of these results are doubtful; see the notes after them.", "structure": {"cell": {"a": 7.192, "b": 12.566, "c": 7.614, "beta": 108.89}, "sites": [["K", "2a", 0, 0, 0], ["K", "2d", 0, 0.5, 0.5], ["K", "4g", 0, 0.3465, 0], ["Pu", "4h", 0, 0.1677, 0.5], ["S", "4i", 0.196, 0, 0.7036], ["S", "8j", 0.2429, 0.1876, 0.2917]], "relaxed_in": "r²SCAN+rVV10", "before_relaxation": {"source": "a calculated one from the Alexandria database", "space_group": "C2/m", "cell": {"a": 7.255, "b": 12.563, "c": 7.727, "beta": 108.65}, "sites": [["K", "2a", 0, 0, 0], ["K", "2d", 0, 0.5, 0.5], ["K", "4g", 0, 0.3444, 0], ["Pu", "4h", 0, 0.1674, 0.5], ["S", "4i", 0.193, 0, 0.7022], ["S", "8j", 0.2417, 0.1887, 0.2965]]}}, "values": {"formation_energy_eV_per_atom": -1.732, "energy_above_hull_meV_per_atom": 0, "cohesive_energy_eV_per_atom": 4.2, "band_gap_eV": 0.63, "gap_is_direct": false, "least_direct_gap_eV": 0.69, "density_g_per_cm3": 4.27, "volume_Å3_per_atom": 27.13, "magnetic_order": "ferromagnetic", "kind_of_order_is_decided_in_this_method": false, "net_moment_μB_per_formula_unit": 4.0, "formation_energy_with_spin_orbit_eV_per_atom": -1.746, "band_gap_with_spin_orbit_eV": 0.49, "dimensions_of_bonding": 3, "is_polar": false, "nearest_neighbours_Å": {"Pu–S": 2.71, "K–S": 3.02}, "neighbours": {"K1": "6 S (2 at 3.02 and 4 at 3.32 Å) [KS₆ octahedron, angles 77 to 103°]", "K2": "6 S (2 at 3.06 and 4 at 3.10 Å) [KS₆ octahedron, angles 81 to 99°]", "K3": "6 S (2 at 3.08, 2 at 3.22 and 2 at 3.35 Å) [KS₆ octahedron, angles 75 to 107°]", "Pu": "6 S (2 at 2.71 and 4 at 2.72 Å) [PuS₆ octahedron, angles 79 to 96°]", "S1": "2 Pu at 2.72 Å (101° apart) and 4 K (1 at 3.02, 1 at 3.06 and 2 at 3.22 Å)", "S2": "2 Pu at 2.71 and 2.72 Å (100° apart) and 4 K at 3.08 to 3.35 Å"}, "shortest_distances_of_other_pairs_Å": {"K–K": 3.86}, "lowest_mixture_of_other_formulas": [{"formula": "KPuS2", "space_group": "R-3m", "share_of_atoms": 0.667, "formation_energy_eV_per_atom": -1.972, "structure_is_by_analogy": true}, {"formula": "K2S2", "space_group": "P-62m", "share_of_atoms": 0.333, "formation_energy_eV_per_atom": -1.119, "structure_is_from": "the Materials Project"}], "energy_above_that_mixture_meV_per_atom": -45}, "notes_on_the_results": {"notes": ["Through its 6 S, Pu shares edges with 3 Pu. That count leaves out K.", "The relaxed crystal is itself among the listed phases, one from Alexandria.", "The magnetic order is undecided, since the lowest states are too close to rank with confidence.", "The band gap is indirect, from the zone-boundary point k = (0, 1, 0) to Γ. Both edges of the gap belong to the majority spin. The least direct gap within one spin lies at the zone-boundary point k = (0, 1, 0). r²SCAN puts the filled 5f levels of plutonium too high and the empty ones too low, so the real gap may be much wider than r²SCAN's. Here k is in the reciprocal axes of the conventional cell.", "Spin–orbit coupling changes the gap by at most a third, and on average narrows the direct gaps by under a third of the least one, so the bands are taken not to be inverted by it."]}, "run_times": {"relaxation_and_ground_state": ["The learned potential PET-OMat, first guess at the structure, which DFT may not use (12 atoms): 9 s on 4 vCPUs (AMD EPYC).", "r²SCAN+rVV10 single point, 4 runs (12 atoms, spin-polarised): from 91 s (36 k-points, light settings) to 1.9 min (30 k-points) on 4 vCPUs (Intel Xeon), summing to 6.7 min.", "r²SCAN+rVV10 single point, 14 runs (spin-polarised): from 23 s (24 atoms, 20 k-points, light settings) to 2.1 min (24 atoms, 80 k-points) on 16 vCPUs, summing to 14 min.", "r²SCAN+rVV10 relaxation (12 atoms, 63 k-points, spin-polarised, 6 steps): 2.3 min on 16 vCPUs (AMD EPYC).", "r²SCAN+rVV10 single point with band energies, 3 runs (12 atoms, spin-polarised): from 43 s (160 k-points, bands at 27 k-points) to 58 s (160 k-points, bands at 129 k-points) on 16 vCPUs, summing to 2.5 min.", "r²SCAN+rVV10+SOC single point with band energies, 2 runs (12 atoms, 36 k-points): 93 s (bands at 15 k-points) and 8.3 min (with a search for the band edges over many further k-points) on 16 vCPUs.", "Together these used 8.0 vCPU-hours."]}}